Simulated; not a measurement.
{"formula": "Mg2(BO3)F", "space_group": "Pnma", "property": "Seebeck coefficient against doping and temperature", "of": {"carriers": "holes"}, "method": {"name": "Boltzmann equation at a constant relaxation time, on HSE06's bands with spin–orbit coupling, as our own script fitted them to its levels and r²SCAN's", "program": "The DFT code and BoltzTraP2 26.3.1", "known_error": "In our only tests with gaps over 1 eV in r²SCAN, on three oxides and TiCoSb, whose gaps reach 2.2 eV, it fell short of all 14 measured coefficients, typically by a third. Our checks add no k-points between the lines that a note describes, so a value can occasionally be off by several times what they show, above all where many bands cross near an edge, as in a supercell."}, "notes": ["Each mass is that of one parabolic band with as many holes and the same conductivity or Seebeck coefficient.", "The values without an axis are for grains of all orientations side by side.", "While one sign of carrier conducts, the coefficient depends on how the relaxation time changes with energy, and not on its length. The second set of values has scattering in proportion to the density of states, which in doped crystals missed measurements by more, nearly always falling short, and sometimes had the wrong sign.", "Doping only moves the Fermi level in the static crystal's bands, which is crude at 10²¹ per cm³. Phonon drag and polarons are left out, and whether the crystal can be so doped or so heated isn't calculated.", "The remaining notes are on the crystal's structure and ground state.", "The gap in r²SCAN is typically 20 to 30% too narrow, by our tests."], "caution": "Some of these results are doubtful; see the notes after them.", "values": {"net_doping_per_cm3": [1e+18, 1e+19, 1e+20, 1e+21], "seebeck_coefficient_microvolt_per_K": {"300 K": [827, 629, 430, 230], "600 K": [852, 654, 455, 254], "900 K": [867, 669, 470, 269]}, "seebeck_coefficient_with_scattering_by_density_of_states_microvolt_per_K": {"300 K": [828, 629, 431, 235], "600 K": [879, 680, 482, 283], "900 K": [899, 701, 502, 303]}, "seebeck_coefficient_by_axis_microvolt_per_K": {"a": {"300 K": [822, 624, 426, 226], "600 K": [849, 651, 452, 251], "900 K": [865, 666, 468, 267]}, "b": {"300 K": [816, 618, 420, 222], "600 K": [855, 657, 458, 258], "900 K": [879, 681, 482, 283]}, "c": {"300 K": [845, 647, 448, 245], "600 K": [858, 659, 460, 258], "900 K": [867, 668, 470, 268]}}, "conductivity_over_relaxation_time_1e18_per_ohm_m_s": {"300 K": [0.0032, 0.032, 0.32, 3.2], "600 K": [0.0026, 0.026, 0.25, 2.5], "900 K": [0.0021, 0.021, 0.21, 2.0]}, "conductivity_over_relaxation_time_by_axis_1e18_per_ohm_m_s": {"a": {"300 K": [0.0062, 0.062, 0.62, 6.0], "600 K": [0.0048, 0.048, 0.47, 4.6], "900 K": [0.0039, 0.039, 0.39, 3.7]}, "b": {"300 K": [0.0011, 0.011, 0.11, 1.0], "600 K": [0.00084, 0.0084, 0.083, 0.81], "900 K": [0.00071, 0.0071, 0.071, 0.69]}, "c": {"300 K": [0.0024, 0.024, 0.24, 2.4], "600 K": [0.0021, 0.021, 0.21, 2.0], "900 K": [0.0017, 0.017, 0.17, 1.7]}}, "fermi_level_below_the_valence_band_top_eV": {"300 K": [-0.2, -0.14, -0.08, -0.01], "600 K": [-0.43, -0.31, -0.19, -0.07], "900 K": [-0.68, -0.5, -0.32, -0.13]}, "conductivity_mass_in_electron_masses": {"300 K": [8.8, 8.8, 8.8, 8.9], "600 K": [11, 11, 11, 11], "900 K": [13, 13, 13, 14]}, "seebeck_mass_in_electron_masses": {"300 K": [13, 13, 13, 12], "600 K": [8.0, 8.0, 8.0, 7.5], "900 K": [6.0, 6.0, 6.0, 5.7]}, "highest_power_factor_over_relaxation_time_1e10_W_per_m_K2_s": {"300 K": 17, "600 K": 16, "900 K": 15}, "doping_at_that_power_factor_per_cm3": {"300 K": 1e+21, "600 K": 1e+21, "900 K": 1e+21}, "seebeck_coefficient_at_that_power_factor_microvolt_per_K": {"300 K": 230, "600 K": 254, "900 K": 269}, "gap_of_these_bands_eV": 6.54}, "structure": {"cell": {"a": 9.328, "b": 3.091, "c": 9.41}, "sites": [["Mg", "4c", 0.1017, 0.25, 0.1813], ["Mg", "4c", 0.1345, 0.25, 0.57], ["B", "4c", 0.173, 0.25, 0.87], ["O", "4c", 0.0285, 0.25, 0.8571], ["O", "4c", 0.2387, 0.25, 0.0025], ["O", "4c", 0.2569, 0.25, 0.7483], ["F", "4c", 0.0081, 0.25, 0.39]], "relaxed_in": "r²SCAN", "starting_structure": "a measured one from the Crystallography Open Database"}, "ground_state": {"method": "r²SCAN", "program": "dft", "energy_above_hull_meV_per_atom": 4, "magnetic_order": "none"}, "notes_on_the_results": {"notes": ["The holes are so heavy that they may hop rather than move in bands, which the calculation assumes.", "The bands are r²SCAN's, corrected by a fit to HSE06's own levels at 38 k-points. Near the edges the fit misses a point that is left out of it by about 1 meV, on average.", "The bands have a gap of 6.54 eV, against a gap of 5.41 eV in r²SCAN with spin–orbit coupling.", "Within 0.3 eV of their top, the valence bands have maxima at a point near k = (0, 0.34, 0.04) (2 valleys), at the zone-boundary point k = (0, 0.5, 0.5) (one valley, 0.02 eV lower), at the zone-boundary point k = (0.5, 0, 0) (one valley, 0.07 eV lower), at a point near k = (0.5, 0.5, 0.17) (2 valleys, 0.16 eV lower) and further off at other points. Here k is in the reciprocal axes of the conventional cell. Valleys with a barrier of under 15 meV between them count as one. Where two bands cross, the interpolation can make the crossing look like a valley.", "The sums count the calculated bands' states within 1.2 eV of the band edges, with BoltzTraP2's limit on the Fermi function's argument (fd._FD_XMAX) set to 60. For the second set, our script finds the mean squared velocity at each energy in bins of 0.005 meV, on up to eight randomly shifted k-meshes.", "BoltzTraP2 interpolated the bands from 477 k-points that symmetry leaves distinct, and misses further points near the edges by about 1 meV. The crystal's lattice planes lie up to 9.4 Å apart, so each k-point near a band edge was put on a line of 12 across the zone, at right angles to those planes. As a check, the sums were repeated with lines of half as many, and with a Fourier series that is smoother from one line to the next, each time with other random shifts. That changes the given tables of Seebeck coefficients and conductivities by 5% or less, with a coefficient's size taken as at least 86 μV/K and at most 500.", "The highest power factor is sought among the dopings of 10¹⁷ to 10²¹ per cm³ that give the coefficient the carriers' own sign, and leave the Fermi level within 0.5 eV of the gap. At 300, 600 and 900 K it is still rising at one of those limits."]}, "run_times": {"this_property": ["r²SCAN+SOC single point with band energies, 10 runs (28 atoms, 32 k-points): from 15 s (bands at 8 k-points) to 2.8 min (bands at 81 k-points) on 16 vCPUs, summing to 8.4 min.", "Gaussian-process model of a hybrid's correction to the bands, 3 runs: 2 to 3 s each on 4 vCPUs (AMD EPYC), summing to 7 s.", "HSE06+SOC single point with band energies, 3 runs (28 atoms, 12 k-points, light settings): from 87 s (bands at 9 k-points) to 2.4 min (bands at 12 k-points) on 32 vCPUs (AMD EPYC), summing to 5.8 min.", "BoltzTraP2, band interpolation and Boltzmann transport, 3 runs (28 atoms, 14 bands): from 24 s to 32 s (both of those: 477 irreducible k-points) on 4 vCPUs (Intel Xeon), summing to 80 s.", "BoltzTraP2, band interpolation and search for valleys (28 atoms, 14 bands, 159 irreducible k-points): 3 s on 4 vCPUs (Intel Xeon).", "Together these used 5.4 vCPU-hours."]}}